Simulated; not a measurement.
{"series": "The ions of Ru(CO)X, in the gas", "what_changes": "the ligand X", "about": "These values are gathered from the members' own records, and the series may have further members that aren't given here. A pair of members is compared in the methods that have both. The methods disagree on it if two put it in opposite orders, each by more than any stated margin, and it's otherwise too close to tell if one is within that margin. Signs are counted likewise. A percentage is null where the mean size is within the margin. Agreement between methods doesn't show that they're right.", "quantities": [{"quantity": "the vertical ionisation energy, in eV", "methods_and_checks": ["Single points in PySCF, in a triple-zeta basis with diffuse functions (quadruple zeta for CCSD(T)), on ωB97X-D3(BJ) structures, with a shared spin–orbit shift and, unless the value is vertical, zero-point energy. A member may never have been made. The check that follows covers only the members that are marked as within it. On 24 measured vertical ionisation energies of transition metals' compounds (d⁰ and d¹⁰ halides and oxides, metallocenes and two carbonyls), ωB97M-V is off by a mean of 0.22 eV (2.3%), which passes the limit of 5% that was set beforehand, as do its trends."], "members": [{"member": "RuCp(CO) (X = Cp)", "ωB97M-V": 6.59, "PBE0-D3(BJ)": 6.67, "r²SCAN-D4": 6.69, "B2GP-PLYP-D3(BJ)": 6.52, "CCSD(T)": 6.54}, {"member": "Ru(EtCp)(CO) (X = EtCp, ethylcyclopentadienyl)", "ωB97M-V": 6.43, "PBE0-D3(BJ)": 6.49, "r²SCAN-D4": 6.5, "B2GP-PLYP-D3(BJ)": 6.34}, {"member": "Ru(allyl)(CO) (X = allyl, allyl)", "ωB97M-V": 7.55, "PBE0-D3(BJ)": 7.58, "r²SCAN-D4": 7.68, "B2GP-PLYP-D3(BJ)": 7.76, "CCSD(T)": 7.64}, {"member": "RuH(CO) (X = H)", "ωB97M-V": 8.09, "PBE0-D3(BJ)": 8.14, "r²SCAN-D4": 8.22, "B2GP-PLYP-D3(BJ)": 8.26, "CCSD(T)": 8.18}, {"member": "RuMe(CO) (X = Me)", "ωB97M-V": 7.59, "PBE0-D3(BJ)": 7.6, "r²SCAN-D4": 7.62, "B2GP-PLYP-D3(BJ)": 7.75, "CCSD(T)": 7.66}, {"member": "RuEt(CO) (X = Et)", "note": "RuEt(CO) has 1 further Ru–H contact at a bonding distance (1.97 Å).", "ωB97M-V": 7.26, "PBE0-D3(BJ)": 7.27, "r²SCAN-D4": 7.32, "B2GP-PLYP-D3(BJ)": 7.43, "CCSD(T)": 7.34}, {"member": "RuF(CO) (X = F)", "note": "In PBE0-D3(BJ), RuF(CO)⁺ at the neutral's structure slid away from the electronic state that it started in. The lowest state of RuF(CO)⁺ at the neutral's structure differs from the neutral's by more than one electron's orbital, so a spectrum's first strong band may be another's.", "ωB97M-V": 9.5, "PBE0-D3(BJ)": 9.6, "r²SCAN-D4": 9.59, "B2GP-PLYP-D3(BJ)": 9.68, "CCSD(T)": 9.58}, {"member": "RuCl(CO) (X = Cl)", "note": "The doublet of RuCl(CO) lies too close to its quartet to be sure of its spin.", "ωB97M-V": 9.38, "PBE0-D3(BJ)": 9.31, "r²SCAN-D4": 9.29, "B2GP-PLYP-D3(BJ)": 9.4, "CCSD(T)": 9.39}, {"member": "RuI(CO) (X = I)", "note": "The methods disagree on the spin of RuI(CO): the doublet is lower in B2GP-PLYP-D3(BJ), by up to 0.02 eV. The relaxed RuI(CO) is taken as the quartet in every method.", "ωB97M-V": 8.48, "PBE0-D3(BJ)": 8.49, "r²SCAN-D4": 8.47, "B2GP-PLYP-D3(BJ)": 8.52, "CCSD(T)": 8.54}, {"member": "Ru(acac)(CO) (X = acac, acetylacetonato)", "ωB97M-V": 7.53, "PBE0-D3(BJ)": 7.44, "r²SCAN-D4": 7.41, "B2GP-PLYP-D3(BJ)": 7.64}, {"member": "Ru(Me-amd)(CO) (X = Me-amd, N,N'-dimethylacetamidinato)", "ωB97M-V": 6.79, "PBE0-D3(BJ)": 6.69, "r²SCAN-D4": 6.61, "B2GP-PLYP-D3(BJ)": 6.89}], "agreement": {"margin": 0.05, "all methods": {"on_each_member's_sign": {"agree": 11, "disagree": 0}, "on_each_pair's_order": {"agree": 52, "disagree": 1, "too_close_to_tell": 2}}, "PBE0-D3(BJ) against ωB97M-V": {"on_each_member's_sign": {"agree": 11, "disagree": 0}, "on_each_pair's_order": {"agree": 52, "disagree": 0, "too_close_to_tell": 3}, "mean_difference": 0.00818, "mean_absolute_difference_as_percent_of_the_mean_size": 0.7, "mean_absolute_difference_in_changes_between_members_as_percent_of_their_mean_size": 6.5}, "r²SCAN-D4 against ωB97M-V": {"on_each_member's_sign": {"agree": 11, "disagree": 0}, "on_each_pair's_order": {"agree": 52, "disagree": 1, "too_close_to_tell": 2}, "mean_difference": 0.0191, "mean_absolute_difference_as_percent_of_the_mean_size": 1.2, "mean_absolute_difference_in_changes_between_members_as_percent_of_their_mean_size": 10.1}, "B2GP-PLYP-D3(BJ) against ωB97M-V": {"on_each_member's_sign": {"agree": 11, "disagree": 0}, "on_each_pair's_order": {"agree": 53, "disagree": 0, "too_close_to_tell": 2}, "mean_difference": 0.0909, "mean_absolute_difference_as_percent_of_the_mean_size": 1.5, "mean_absolute_difference_in_changes_between_members_as_percent_of_their_mean_size": 9.8}, "CCSD(T) against ωB97M-V": {"on_each_member's_sign": {"agree": 8, "disagree": 0}, "on_each_pair's_order": {"agree": 27, "disagree": 0, "too_close_to_tell": 1}, "mean_difference": 0.0537, "mean_absolute_difference_as_percent_of_the_mean_size": 0.8, "mean_absolute_difference_in_changes_between_members_as_percent_of_their_mean_size": 4.2}}}, {"quantity": "the adiabatic ionisation energy, in eV", "methods_and_checks": ["Single points in PySCF, in a triple-zeta basis with diffuse functions (quadruple zeta for CCSD(T)), on ωB97X-D3(BJ) structures, with a shared spin–orbit shift and, unless the value is vertical, zero-point energy. A member may never have been made. Each ion has the lowest form that any start reached. Other isomers weren't searched for, and may lie lower. The check that follows covers only the members that are marked as within it. On 23 measured adiabatic ionisation energies of transition metals' compounds (small oxides, carbonyls, Cp compounds and three monofluorides), ωB97M-V is off by a mean of 0.22 eV (2.9%), which passes the limit of 5% that was set beforehand, as do its trends."], "members": [{"member": "RuCp(CO) (X = Cp)", "ωB97M-V": 6.39, "PBE0-D3(BJ)": 6.5, "r²SCAN-D4": 6.59, "B2GP-PLYP-D3(BJ)": 6.37, "CCSD(T)": 6.37}, {"member": "Ru(EtCp)(CO) (X = EtCp, ethylcyclopentadienyl)", "ωB97M-V": 6.21, "PBE0-D3(BJ)": 6.29, "r²SCAN-D4": 6.38, "B2GP-PLYP-D3(BJ)": 6.17}, {"member": "Ru(allyl)(CO) (X = allyl, allyl)", "ωB97M-V": 6.96, "PBE0-D3(BJ)": 7.02, "r²SCAN-D4": 7.01, "B2GP-PLYP-D3(BJ)": 6.96, "CCSD(T)": 6.92}, {"member": "RuH(CO) (X = H)", "ωB97M-V": 7.88, "PBE0-D3(BJ)": 8.02, "r²SCAN-D4": 8.16, "B2GP-PLYP-D3(BJ)": 8.15, "CCSD(T)": 8.05}, {"member": "RuMe(CO) (X = Me)", "ωB97M-V": 7.4, "PBE0-D3(BJ)": 7.48, "r²SCAN-D4": 7.56, "B2GP-PLYP-D3(BJ)": 7.64, "CCSD(T)": 7.55}, {"member": "RuEt(CO) (X = Et)", "note": "RuEt(CO) has 1 further Ru–H contact at a bonding distance (1.97 Å). RuEt(CO)⁺ has 1 stretched or broken C–H bond (2.14 Å). So this value isn't comparable with an intact ion's. The triplet of RuEt(CO)⁺ lies too close to its singlet to be sure of its spin.", "ωB97M-V": 6.94, "PBE0-D3(BJ)": 7.03, "r²SCAN-D4": 6.94, "B2GP-PLYP-D3(BJ)": 6.98, "CCSD(T)": 6.9}, {"member": "RuF(CO) (X = F)", "note": "The quintet of RuF(CO)⁺ lies too close to its triplet to be sure of its spin.", "ωB97M-V": 8.57, "PBE0-D3(BJ)": 8.77, "r²SCAN-D4": 8.79, "B2GP-PLYP-D3(BJ)": 8.86, "CCSD(T)": 8.84}, {"member": "RuCl(CO) (X = Cl)", "note": "The doublet of RuCl(CO) lies too close to its quartet to be sure of its spin.", "ωB97M-V": 8.45, "PBE0-D3(BJ)": 8.55, "r²SCAN-D4": 8.51, "B2GP-PLYP-D3(BJ)": 8.6, "CCSD(T)": 8.63}, {"member": "RuI(CO) (X = I)", "note": "The methods disagree on the spin of RuI(CO): the doublet is lower in B2GP-PLYP-D3(BJ), by up to 0.02 eV. The relaxed RuI(CO) is taken as the quartet in every method.", "ωB97M-V": 8.1, "PBE0-D3(BJ)": 8.1, "r²SCAN-D4": 8.0, "B2GP-PLYP-D3(BJ)": 8.08, "CCSD(T)": 8.11}, {"member": "Ru(acac)(CO) (X = acac, acetylacetonato)", "ωB97M-V": 7.11, "PBE0-D3(BJ)": 7.12, "r²SCAN-D4": 7.08, "B2GP-PLYP-D3(BJ)": 7.22}, {"member": "Ru(Me-amd)(CO) (X = Me-amd, N,N'-dimethylacetamidinato)", "ωB97M-V": 6.45, "PBE0-D3(BJ)": 6.42, "r²SCAN-D4": 6.41, "B2GP-PLYP-D3(BJ)": 6.57}], "agreement": {"margin": 0.05, "all methods": {"on_each_member's_sign": {"agree": 11, "disagree": 0}, "on_each_pair's_order": {"agree": 51, "disagree": 2, "too_close_to_tell": 2}}, "PBE0-D3(BJ) against ωB97M-V": {"on_each_member's_sign": {"agree": 11, "disagree": 0}, "on_each_pair's_order": {"agree": 53, "disagree": 1, "too_close_to_tell": 1}, "mean_difference": 0.0764, "mean_absolute_difference_as_percent_of_the_mean_size": 1.1, "mean_absolute_difference_in_changes_between_members_as_percent_of_their_mean_size": 7.7}, "r²SCAN-D4 against ωB97M-V": {"on_each_member's_sign": {"agree": 11, "disagree": 0}, "on_each_pair's_order": {"agree": 51, "disagree": 2, "too_close_to_tell": 2}, "mean_difference": 0.0882, "mean_absolute_difference_as_percent_of_the_mean_size": 1.6, "mean_absolute_difference_in_changes_between_members_as_percent_of_their_mean_size": 14.9}, "B2GP-PLYP-D3(BJ) against ωB97M-V": {"on_each_member's_sign": {"agree": 11, "disagree": 0}, "on_each_pair's_order": {"agree": 53, "disagree": 1, "too_close_to_tell": 1}, "mean_difference": 0.104, "mean_absolute_difference_as_percent_of_the_mean_size": 1.6, "mean_absolute_difference_in_changes_between_members_as_percent_of_their_mean_size": 14.5}, "CCSD(T) against ωB97M-V": {"on_each_member's_sign": {"agree": 8, "disagree": 0}, "on_each_pair's_order": {"agree": 27, "disagree": 0, "too_close_to_tell": 1}, "mean_difference": 0.085, "mean_absolute_difference_as_percent_of_the_mean_size": 1.4, "mean_absolute_difference_in_changes_between_members_as_percent_of_their_mean_size": 14.9}}}, {"quantity": "the adiabatic electron affinity, in eV", "methods_and_checks": ["Single points in PySCF, in a triple-zeta basis with diffuse functions (quadruple zeta for CCSD(T)), on ωB97X-D3(BJ) structures, with a shared spin–orbit shift and, unless the value is vertical, zero-point energy. A member may never have been made. Each ion has the lowest form that any start reached. Other isomers weren't searched for, and may lie lower. The check that follows covers only the members that are marked as within it. On 36 measured adiabatic electron affinities of transition metals' compounds (mostly oxides and carbonyls, with only two halides), ωB97M-V is off by a mean of 0.20 eV (9.8%), which passes the limit of 12% that was set beforehand, as do its trends."], "members": [{"member": "RuCp(CO) (X = Cp)", "ωB97M-V": 1.09, "PBE0-D3(BJ)": 1.2, "r²SCAN-D4": 1.34, "B2GP-PLYP-D3(BJ)": 1.39, "CCSD(T)": 1.29}, {"member": "Ru(EtCp)(CO) (X = EtCp, ethylcyclopentadienyl)", "ωB97M-V": 1.06, "PBE0-D3(BJ)": 1.17, "r²SCAN-D4": 1.29, "B2GP-PLYP-D3(BJ)": 1.35}, {"member": "Ru(allyl)(CO) (X = allyl, allyl)", "note": "ωB97M-V is 0.44 eV from CCSD(T) for this value, so the main value is unsure. The triplet of Ru(allyl)(CO)⁻ lies too close to its singlet to be sure of its spin.", "ωB97M-V": 0.83, "PBE0-D3(BJ)": 0.94, "r²SCAN-D4": 1.08, "B2GP-PLYP-D3(BJ)": 1.42, "CCSD(T)": 1.27}, {"member": "RuH(CO) (X = H)", "note": "The methods disagree on the spin of RuH(CO)⁻: the singlet is lower in r²SCAN-D4, by up to 0.35 eV. The relaxed RuH(CO)⁻ is taken as the triplet in every method. In r²SCAN-D4 the vertical affinity is above the adiabatic one, by up to 0.28 eV in electronic energy, which a method's own lowest structures and states couldn't give. These are single points on ωB97X-D3(BJ)'s, so at least one of the two values is poor there. Its own record has more doubts.", "ωB97M-V": 1.01, "PBE0-D3(BJ)": 0.87, "r²SCAN-D4": 0.68, "B2GP-PLYP-D3(BJ)": 1.04, "CCSD(T)": 1.12}, {"member": "RuMe(CO) (X = Me)", "note": "The methods disagree on the spin of RuMe(CO)⁻: the singlet is lower in B2GP-PLYP-D3(BJ), by up to 0.23 eV. The relaxed RuMe(CO)⁻ is taken as the triplet in every method. In B2GP-PLYP-D3(BJ) the vertical affinity is above the adiabatic one, by up to 0.15 eV in electronic energy, which a method's own lowest structures and states couldn't give. These are single points on ωB97X-D3(BJ)'s, so at least one of the two values is poor there.", "ωB97M-V": 1.13, "PBE0-D3(BJ)": 1.15, "r²SCAN-D4": 1.15, "B2GP-PLYP-D3(BJ)": 1.22, "CCSD(T)": 1.26}, {"member": "RuEt(CO) (X = Et)", "note": "RuEt(CO) has 1 further Ru–H contact at a bonding distance (1.97 Å). ωB97M-V is 0.47 eV from CCSD(T) for this value, so the main value is unsure. The triplet of RuEt(CO)⁻ lies too close to its singlet to be sure of its spin.", "ωB97M-V": 0.69, "PBE0-D3(BJ)": 0.76, "r²SCAN-D4": 0.94, "B2GP-PLYP-D3(BJ)": 1.29, "CCSD(T)": 1.16}, {"member": "RuF(CO) (X = F)", "ωB97M-V": 2.18, "PBE0-D3(BJ)": 2.23, "r²SCAN-D4": 2.34, "B2GP-PLYP-D3(BJ)": 2.47, "CCSD(T)": 2.35}, {"member": "RuCl(CO) (X = Cl)", "note": "The doublet of RuCl(CO) lies too close to its quartet to be sure of its spin.", "ωB97M-V": 2.43, "PBE0-D3(BJ)": 2.45, "r²SCAN-D4": 2.58, "B2GP-PLYP-D3(BJ)": 2.7, "CCSD(T)": 2.53}, {"member": "RuI(CO) (X = I)", "note": "The methods disagree on the spin of RuI(CO): the doublet is lower in B2GP-PLYP-D3(BJ), by up to 0.02 eV. The relaxed RuI(CO) is taken as the quartet in every method.", "ωB97M-V": 2.58, "PBE0-D3(BJ)": 2.6, "r²SCAN-D4": 2.72, "B2GP-PLYP-D3(BJ)": 2.83, "CCSD(T)": 2.66}, {"member": "Ru(acac)(CO) (X = acac, acetylacetonato)", "note": "The singlet of Ru(acac)(CO)⁻ lies too close to its triplet to be sure of its spin.", "ωB97M-V": 1.11, "PBE0-D3(BJ)": 1.18, "r²SCAN-D4": 1.3, "B2GP-PLYP-D3(BJ)": 1.43}, {"member": "Ru(Me-amd)(CO) (X = Me-amd, N,N'-dimethylacetamidinato)", "ωB97M-V": 0.9, "PBE0-D3(BJ)": 0.95, "r²SCAN-D4": 1.12, "B2GP-PLYP-D3(BJ)": 1.16}], "agreement": {"margin": 0.05, "all methods": {"on_each_member's_sign": {"agree": 11, "disagree": 0}, "on_each_pair's_order": {"agree": 37, "disagree": 9, "too_close_to_tell": 9}}, "PBE0-D3(BJ) against ωB97M-V": {"on_each_member's_sign": {"agree": 11, "disagree": 0}, "on_each_pair's_order": {"agree": 45, "disagree": 2, "too_close_to_tell": 8}, "mean_difference": 0.0445, "mean_absolute_difference_as_percent_of_the_mean_size": 5.1, "mean_absolute_difference_in_changes_between_members_as_percent_of_their_mean_size": 10.0}, "r²SCAN-D4 against ωB97M-V": {"on_each_member's_sign": {"agree": 11, "disagree": 0}, "on_each_pair's_order": {"agree": 43, "disagree": 4, "too_close_to_tell": 8}, "mean_difference": 0.139, "mean_absolute_difference_as_percent_of_the_mean_size": 14.6, "mean_absolute_difference_in_changes_between_members_as_percent_of_their_mean_size": 21.9}, "B2GP-PLYP-D3(BJ) against ωB97M-V": {"on_each_member's_sign": {"agree": 11, "disagree": 0}, "on_each_pair's_order": {"agree": 38, "disagree": 9, "too_close_to_tell": 8}, "mean_difference": 0.299, "mean_absolute_difference_as_percent_of_the_mean_size": 21.9, "mean_absolute_difference_in_changes_between_members_as_percent_of_their_mean_size": 25.8}, "CCSD(T) against ωB97M-V": {"on_each_member's_sign": {"agree": 8, "disagree": 0}, "on_each_pair's_order": {"agree": 23, "disagree": 1, "too_close_to_tell": 4}, "mean_difference": 0.212, "mean_absolute_difference_as_percent_of_the_mean_size": 14.2, "mean_absolute_difference_in_changes_between_members_as_percent_of_their_mean_size": 19.1}}}, {"quantity": "the peak of the total cross section for ionisation by electrons, in Å²", "methods_and_checks": ["The binary-encounter-Bethe (BEB) model, on PySCF's Hartree–Fock orbitals with its threshold moved to DFT's ionisation energy, or on G₀W₀'s levels from ωB97X-D3(BJ). Both have core potentials beyond Ne. On 1 measured peak cross section of a transition metal's compound, BEB on Hartree–Fock's levels is off by 0.30 Å² (2.0%), but that is too few to judge."], "members": [{"member": "RuCp(CO) (X = Cp)", "BEB on Hartree–Fock's levels": 18.9, "BEB on G₀W₀'s levels": 22.6}, {"member": "Ru(EtCp)(CO) (X = EtCp, ethylcyclopentadienyl)", "BEB on Hartree–Fock's levels": 23.9, "BEB on G₀W₀'s levels": 28.6}, {"member": "Ru(allyl)(CO) (X = allyl, allyl)", "BEB on Hartree–Fock's levels": 15.9, "BEB on G₀W₀'s levels": 18.8}, {"member": "RuH(CO) (X = H)", "BEB on Hartree–Fock's levels": 9.26, "BEB on G₀W₀'s levels": 11.0}, {"member": "RuMe(CO) (X = Me)", "BEB on Hartree–Fock's levels": 12.0, "BEB on G₀W₀'s levels": 14.2}, {"member": "RuEt(CO) (X = Et)", "note": "RuEt(CO) has 1 further Ru–H contact at a bonding distance (1.97 Å).", "BEB on Hartree–Fock's levels": 14.5, "BEB on G₀W₀'s levels": 17.2}, {"member": "RuF(CO) (X = F)", "BEB on Hartree–Fock's levels": 8.45, "BEB on G₀W₀'s levels": 10.1}, {"member": "RuCl(CO) (X = Cl)", "note": "The doublet of RuCl(CO) lies too close to its quartet to be sure of its spin.", "BEB on Hartree–Fock's levels": 10.8, "BEB on G₀W₀'s levels": 12.5}, {"member": "RuI(CO) (X = I)", "note": "The methods disagree on the spin of RuI(CO): the doublet is lower in B2GP-PLYP-D3(BJ), by up to 0.02 eV. The relaxed RuI(CO) is taken as the quartet in every method.", "BEB on Hartree–Fock's levels": 13.0, "BEB on G₀W₀'s levels": 14.5}, {"member": "Ru(acac)(CO) (X = acac, acetylacetonato)", "BEB on Hartree–Fock's levels": 22.2, "BEB on G₀W₀'s levels": 26.2}, {"member": "Ru(Me-amd)(CO) (X = Me-amd, N,N'-dimethylacetamidinato)", "BEB on Hartree–Fock's levels": 22.8, "BEB on G₀W₀'s levels": 26.9}], "agreement": {"BEB on G₀W₀'s levels against BEB on Hartree–Fock's levels": {"on_each_member's_sign": {"agree": 11, "disagree": 0}, "on_each_pair's_order": {"agree": 55, "disagree": 0}, "mean_difference": 2.81, "mean_absolute_difference_as_percent_of_the_mean_size": 18.0, "mean_absolute_difference_in_changes_between_members_as_percent_of_their_mean_size": 20.5}}}, {"quantity": "the mean static electronic polarisability, in Å³", "methods_and_checks": ["ωB97M-V without its VV10 term, in PySCF, with all electrons in x2c-TZVPPall and diffuse functions. The polarisability is the electronic part alone, from the dipole in small static fields. The check that follows covers only the members that are marked as within it. On 16 measured polarisabilities (of hydrides, halides, three metallocenes and OsO4), ωB97M-V is off by a mean of 0.31 Å³ (3.6%), which passes the limit of 6% that was set beforehand, as do its trends."], "members": [{"member": "RuCp(CO) (X = Cp)", "ωB97M-V": 15.6}, {"member": "Ru(EtCp)(CO) (X = EtCp, ethylcyclopentadienyl)", "ωB97M-V": 18.9}, {"member": "Ru(allyl)(CO) (X = allyl, allyl)", "ωB97M-V": 13.2}, {"member": "RuH(CO) (X = H)", "ωB97M-V": 7.74}, {"member": "RuMe(CO) (X = Me)", "ωB97M-V": 10.2}, {"member": "RuEt(CO) (X = Et)", "note": "RuEt(CO) has 1 further Ru–H contact at a bonding distance (1.97 Å).", "ωB97M-V": 11.9}, {"member": "RuF(CO) (X = F)", "ωB97M-V": 7.62}, {"member": "RuCl(CO) (X = Cl)", "note": "The doublet of RuCl(CO) lies too close to its quartet to be sure of its spin.", "ωB97M-V": 10.3}, {"member": "RuI(CO) (X = I)", "note": "The methods disagree on the spin of RuI(CO): the doublet is lower in B2GP-PLYP-D3(BJ), by up to 0.02 eV. The relaxed RuI(CO) is taken as the quartet in every method.", "ωB97M-V": 14.1}, {"member": "Ru(acac)(CO) (X = acac, acetylacetonato)", "ωB97M-V": 18.6}, {"member": "Ru(Me-amd)(CO) (X = Me-amd, N,N'-dimethylacetamidinato)", "ωB97M-V": 18.1}]}]}